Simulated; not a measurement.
{"formula": "YCo3Ni2", "space_group": "P6/mmm", "property": "plasma frequency and Fermi velocity", "method": {"name": "r²SCAN", "program": "The DFT code and BoltzTraP2 26.3.1", "known_error": "In our tests on 28 metals, its plasma frequencies missed the measured ones by 13% in the median and were mostly too high, most of all in the magnets Fe and FeSn, at 1.7 and 2.6 times the measured."}, "notes": ["BoltzTraP2 interpolated the bands from 216 irreducible k-points. The sums over the Fermi surface are at 300 K, without spin–orbit coupling. The plasma frequency is Drude's, unscreened. All electrons are taken to have one mean free path λ, which isn't calculated. Correlations that make electrons heavier are left out.", "These are the figures of the magnetic order that is given, and can change much with that order.", "The remaining notes are on the crystal's structure and ground state.", "r²SCAN puts the magnetic metals Cr, Fe and Co too low in energy beside many of their compounds, so one that has been made can seem unstable, most of all where that element is among its competing phases.", "r²SCAN can give a metal moments that are too large, or that the real one lacks, and can choose the wrong order."], "values": {"plasma_frequency_eV": 4.26, "rms_fermi_velocity_1e5_m_per_s": 3.25, "resistivity_times_mean_free_path_1e-16_ohm_m2": 11.5, "lowest_plasma_frequency_eV": 4.15, "highest_plasma_frequency_eV": 4.47, "resistivity_times_mean_free_path_along_best_axis_1e-16_ohm_m2": 11.3, "resistivity_times_mean_free_path_along_worst_axis_1e-16_ohm_m2": 11.6, "spin_polarisation_of_current_percent": 41}, "structure": {"cell": {"a": 4.862, "c": 3.995}, "sites": [["Y", "1a", 0, 0, 0], ["Co", "3g", 0.5, 0, 0.5], ["Ni", "2c", "1/3", "2/3", 0]], "relaxed_in": "r²SCAN", "starting_structure": "a calculated one from the Materials Project"}, "ground_state": {"method": "r²SCAN", "program": "dft", "energy_above_hull_meV_per_atom": 49, "magnetic_order": "ferromagnetic"}, "notes_on_the_results": {"notes": ["The plasma frequency is 4.15 eV in the ab plane and 4.47 along c, with a root mean square of 4.26.", "The resistivity times λ is 11.6 × 10⁻¹⁶ Ω m² in the ab plane and 11.3 along c, with a harmonic mean of 11.5.", "The mean plasma frequency is 3.57 eV for the majority spin and 2.32 eV for the minority spin, which add in squares. In these sums the two spins have 0.15 and 0.75 states per eV and atom, with root-mean-square velocities of 6.69 and 1.94 × 10⁵ m/s. With one relaxation time, the current's spin polarisation is 41%, in favour of the majority spin."]}, "run_times": {"this_property": ["r²SCAN single point with band energies (6 atoms, 1,300 k-points, bands at 98 k-points, spin-polarised): 35 s on 4 vCPUs (AMD EPYC).", "r²SCAN single point with band energies, 2 runs (6 atoms, 1,300 k-points, spin-polarised): 17 s (bands at 216 k-points) and 17 s (bands at 320 k-points) on 16 vCPUs (AMD EPYC).", "BoltzTraP2, band interpolation and Boltzmann transport, 2 runs (6 atoms, 13 bands): 37 s (216 irreducible k-points) and 41 s (98 irreducible k-points) on 4 vCPUs (AMD EPYC).", "Together these used 17 vCPU-minutes."]}}